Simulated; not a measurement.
{"defect": "Ga in place of Hf", "place": "0.5 Å into the amorphous HfO₂ from interface 1, amorphous InGa₃Zn₂O₈ under amorphous HfO₂", "stack": "amorphous HfO₂ on amorphous InGa₃Zn₂O₈", "series": ["Ga on the Hf site of amorphous HfO₂ in a stack of amorphous HfO₂ on amorphous InGa₃Zn₂O₈, by its depth at interface 1, amorphous InGa₃Zn₂O₈ under amorphous HfO₂"], "model": "The clean cell has 260 atoms and is 11.0 × 11.0 Å in the plane. It repeats 14 Å of amorphous InGa₃Zn₂O₈ and 12 Å of amorphous HfO₂, with no vacuum. The periodic stack has 14 Å of amorphous InGa₃Zn₂O₈ and 12 Å of amorphous HfO₂, with two abrupt interfaces and no hydrogen. Both glasses were melted and quenched together, with walls to keep their cations from mixing, on the learned potential NEP89, and then annealed on the learned potential PET-MAD, while a restraint kept the layers from polarising along the normal. This one was chosen from 8 that r²SCAN relaxed, by their energies, gaps, built-in fields and odd coordinations. It was quenched as InGaZnO₄, and Ga then replaced half of the In, evenly in depth and on the sites with fewer neighbours. r²SCAN aged it by keeping whichever of 601 local disturbances lowered it, and relaxed its atoms and its period at a fixed area. The glass rearranged on that replacement, with atoms moving by up to 2.3 Å, so a site may have other neighbours than in the InGaZnO₄ stack. It is one model of many possible local structures.", "method": "Plane-wave PAW DFT in our DFT code, with waves that fade out about a cutoff of 510 eV and end at 561, the one k-point (¼, ¼, ¼) and 0.01 eV of Gaussian smearing. The meta-GGA r²SCAN and the screened hybrid HSE06 each relaxed all the atoms, at a fixed lattice. The learned potential PET-MAD, which knows no charge, relaxed 96 starts near this site and proposed 25 forms. Rough neutral single points, and then the relaxed states' orbitals, suggested which charges could be stable with the Fermi level between about 0.0 and 4.5 eV on HSE06's scale below. No charge past ±4 was tried, nor past ±2 in a cell that differs from the clean one only by an O atom or an added H. r²SCAN relaxed the likeliest forms, and some that were built by rule, with the charge +1, 0 or −1. In each charge that it held, it also relaxed any new form among the lowest two that another learned potential found from those forms and 32 or more distortions. That search had two rounds, whose starts and forms are counted together, repeats included. The second had more and other distortions, and handed up to twice as many forms to r²SCAN. HSE06 relaxed the lowest of them and further starts, with the charge +1, 0 or −1. Each charge's lowest state was then solved again, in every functional, with a free spin and a search for lower electronic states. A charge counts only if it stays at the defect. Its periodic images are removed by this study's own solution of Komsa and Pasquarello's model, with a Gaussian charge and a fitted dipole between layers of calculated permittivity, lined up at the far atoms. As a check, HSE06 relaxed each state again in a cell of twice the area, without that search. A layer's band edges are calculated apart, in the same functional on a k-mesh, and lined up by the potential at its inner atoms. They are the bulk material's, and lack a thin layer's confinement, though a monolayer's are those of the lone sheet. A crystal's have r²SCAN's shift from spin–orbit coupling, which nothing else has, and a glass's lie in the tails of its bands. No energy has vibrations or temperature.", "known_errors": "Against 10 measured levels of dangling bonds at Si and SiC under SiO₂, HSE06 was 0.58 eV off on average (28% of the gap). That failed our check, as it did no better between like cases than predicting no change. On Si its +1/0 levels were on average 0.31 eV too low (28%), and its 0/−1 levels 0.13 eV too high (12%). On SiC those of a C adatom over a second-layer C, which may not be the measured centre, were 2.01 eV too high (62%). Against 46 measured levels of main-group defects in bulk crystals, placed in the middle of such stacks' channels, HSE06 gave a value for 43, and was 0.13 eV off on average (7% of the gap). That missed our marks, but beat predicting no change between like cases. Against 24 measured levels of transition metals placed likewise, HSE06 was 0.18 eV off on average (13% of the gap). That passed our check. Against 9 measured levels in insulators, which are less surely assigned, HSE06 gave a value for 7, and was 0.54 eV off on average (8% of the insulator's calculated gap), mostly too low. That missed our marks, but beat predicting no change between like cases. Against 36 measured valence offsets at insulators, HSE06 was 0.73 eV off on average (36% of their size), mostly too low. That missed our marks, but beat predicting no change between like cases. HSE06's isotropic hyperfine couplings were a median of 22% from 9 measured ones. That missed our marks, but beat predicting no change between like cases. A 4×4 k-mesh moved r²SCAN's formation energies of seven defects by up to 0.03 eV (about 1%) in a stack on Si that is 12 Å wide, and a Si vacancy's by 0.18 eV (about 5%) in one of 11 Å. The search for forms had one round unless the method says two, and it can miss a lower one, above all in a glass. After one round, a harder search put some charge over 0.1 eV lower in r²SCAN in 18 of 70 random defects, by 0.55 eV on average (19% of those formation energies) and up to 1.3. After two, a third round did so in 8 of 50 others, by 0.47 eV on average (23% of those formation energies) and up to 1.0. A state with fewer than two unpaired electrons had our DFT code's light search for lower electronic states, and its standard one lowered none of 180 such states. In 139 defects, VASP's r²SCAN levels on the same structures differed by 0.02 eV on average (0.8% of the first layer's HSE06 gap).", "notes": ["In HSE06's charge 0 and −1 the atoms that have moved or rebonded reach nearly or right across the cell, so that form may need its own periodic images. A cell of twice the area gave no check of it.", "The defect may have further levels in its own layer's wider gap, since a charge whose orbital lies in the bands of amorphous InGa₃Zn₂O₈ can't be kept on it here.", "A level within about 1 eV of an edge of amorphous HfO₂ may be that of a carrier which the glass traps by itself, beside the defect.", "In HSE06 the valence band of amorphous HfO₂ reaches into the gap of amorphous InGa₃Zn₂O₈, to 0.56 eV, so a level or a Fermi level under that lies in that band."], "conventions": "Edges, levels and orbitals count from each functional's own valence edge of amorphous InGa₃Zn₂O₈, where that layer comes nearest to the defect. A formation energy has the Fermi level there, and exchanges atoms with α-Ga and hcp Hf. A solid element has its r²SCAN structure, a dense k-mesh, and no spin unless it's Cr, Mn, Fe, Co or Ni. A hybrid's energy for a metal is a doubtful zero, as the program often warned there of an unstable state, and its search lowered Co and Ni by 0.1 to 0.3 eV an atom. Atoms keep their numbers in the clean stack. The near atoms' places count from the defect's centre, with z across the layers. Each is at its periodic image nearest that, so a bond may cross the cell's edge. An IAO charge is an atom's charge in our DFT code's intrinsic atomic orbitals. A distortion includes any shift of whole layers against each other, which so small a cell can exaggerate.", "the_site_in_the_clean_stack_in_HSE06": {"atoms": [{"atom": "Hf161", "bonds_angstrom": ["O 1.984", "O 2.109", "O 2.114", "O 2.173", "O 2.204", "O 2.266"], "iao_charge": 1.66}]}, "band_edges_eV": {"HSE06": {"amorphous InGa₃Zn₂O₈": {"valence": 0.0, "conduction": 2.86}, "amorphous HfO₂": {"valence": 0.56, "conduction": 6.11}}, "HISS": {"amorphous InGa₃Zn₂O₈": {"valence": 0.0, "conduction": 3.81}, "amorphous HfO₂": {"valence": 0.59, "conduction": 6.95}}, "TASK": {"amorphous InGa₃Zn₂O₈": {"valence": 0.0, "conduction": 2.71}, "amorphous HfO₂": {"valence": 0.42, "conduction": 5.74}}, "r²SCAN": {"amorphous InGa₃Zn₂O₈": {"valence": 0.0, "conduction": 1.71}, "amorphous HfO₂": {"valence": 0.45, "conduction": 4.89}}}, "lowest held charges as the Fermi level rises through the gap of amorphous InGa₃Zn₂O₈": {"HSE06": ["0", "−1"], "HISS": ["0", "−1"], "TASK": ["0", "−1"], "r²SCAN": ["−1"]}, "charge_transition_levels": [{"charges": "0/−1", "eV": {"HSE06": 1.22, "HISS": 1.77, "TASK": 0.28}, "against amorphous InGa₃Zn₂O₈": {"in the gap": ["HSE06", "HISS", "TASK"]}, "in_HSE06": {"both_charges_can_be_the_lowest": true, "mass_weighted_distortion_angstrom_root_u": 6.1, "from the edges of amorphous InGa₃Zn₂O₈, eV": {"over_valence": 1.22, "under_conduction": 1.64}, "from the edges of amorphous HfO₂, eV": {"over_valence": 0.66, "under_conduction": 4.89}, "at the fixed atoms of charge 0": {"vertical_level_eV": 2.79, "relaxation_energy_eV": 1.57}}}], "charge_states": [{"charge": "0", "formation_energy_eV": {"HSE06": 7.26, "HISS": 7.45}, "in_HSE06": {"net_spin_moment_mu_B": 1, "atoms": [{"atom": "Ga261", "bonds_angstrom": {"O72": 1.825, "O114": 1.884, "O137": 1.895, "O210": 1.908}, "bond_angles_degrees": [84.6, 97.2, 102.2, 115.2, 119.7, 122.9], "iao_charge": 1.1}, {"atom": "O229", "bonds_angstrom": {"Hf146": 2.129, "Hf173": 2.135}, "bond_angles_degrees": [125.6], "iao_charge": -0.47, "iao_charge_in_the_clean_stack": -0.82}, {"atom": "Ga2", "bonds_angstrom": {"O78": 1.879, "O249": 1.922, "O212": 1.925, "O90": 1.928, "O195": 2.123}, "iao_charge": 1.08, "iao_charge_in_the_clean_stack": 1.06}, {"atom": "O91", "bonds_angstrom": {"Hf147": 1.958, "Hf144": 2.106, "In23": 2.278}, "bond_angles_degrees": [91.2, 101.3, 153.0], "iao_charge": -0.77, "iao_charge_in_the_clean_stack": -0.76}, {"atom": "Zn51", "bonds_angstrom": {"O257": 1.861, "O114": 2.021, "O113": 2.039, "O196": 2.061}, "bond_angles_degrees": [87.3, 89.0, 96.9, 97.1, 114.9, 147.8], "iao_charge": 1.54, "iao_charge_in_the_clean_stack": 1.54}, {"atom": "O209", "bonds_angstrom": {"Ga33": 1.77, "Zn59": 1.942, "In34": 2.082}, "bond_angles_degrees": [96.9, 127.8, 135.3], "iao_charge": -0.97, "iao_charge_in_the_clean_stack": -1.03}, {"atom": "O109", "bonds_angstrom": {"Hf171": 1.997, "Zn60": 2.01, "Hf170": 2.119}, "bond_angles_degrees": [95.1, 115.3, 148.2], "iao_charge": -0.91, "iao_charge_in_the_clean_stack": -0.94}, {"atom": "Hf147", "bonds_angstrom": {"O91": 1.958, "O63": 1.967, "O242": 2.017, "O259": 2.151, "O89": 2.177, "O136": 2.703}, "iao_charge": 1.54, "iao_charge_in_the_clean_stack": 1.51}], "new_bonds_angstrom": {"Zn51–O113": 2.04, "Zn60–O213": 1.98, "O72–Ga261": 1.82, "O89–Hf174": 2.59, "O114–Ga261": 1.88, "O136–Hf147": 2.7, "O137–Ga261": 1.89, "O210–Ga261": 1.91}, "broken_bonds_angstrom": {"Ga2–O91": 2.67, "Zn51–O209": 3.43, "O109–Hf147": 3.11}, "largest_move_of_a_host_atom_angstrom": {"within 5 Å": 1.21, "beyond": 0.49}, "hirshfeld_spins": {"O229": 0.78}, "hyperfine_couplings_MHz": [{"atom": "O229", "isotope": "O-17", "isotropic": -45.0, "principal_values": [-297.0, 80.5, 81.6]}, {"atom": "O84", "isotope": "O-17", "isotropic": -22.1, "principal_values": [-57.1, -4.7, -4.6]}, {"atom": "O136", "isotope": "O-17", "isotropic": -8.2, "principal_values": [-25.4, 0.2, 0.4]}, {"atom": "O139", "isotope": "O-17", "isotropic": -4.9, "principal_values": [-11.7, -1.7, -1.4]}], "localised_orbitals": [{"eV": 2.44, "spin": "down", "filling": 0.0, "share_on_the_near_atoms": 0.76, "largest_shares": {"O229": 0.7}}], "included_correction_for_periodic_images_eV": -0.02, "near_atoms_angstrom": {"Ga261": [0.0, 0.0, 0.0], "O72": [0.85, -1.48, 0.65], "O114": [0.67, 0.67, -1.63], "O137": [1.17, 0.96, 1.15], "O210": [-1.72, 0.47, 0.68], "O213": [0.77, -1.94, -2.08], "Hf170": [2.23, -0.68, 1.93], "O257": [-1.42, 2.6, -1.0], "Zn60": [2.31, -1.95, -0.84], "O229": [-2.04, -2.12, 1.25], "Zn51": [0.25, 2.63, -1.84], "Ga33": [0.77, -0.48, -3.13], "Hf174": [-2.15, 2.48, 0.98], "Hf178": [1.37, 2.85, 1.62], "O113": [1.82, 3.01, -0.6], "O259": [3.43, -0.19, -1.3], "Hf173": [-3.16, -0.44, 1.96], "In23": [2.86, 1.65, -2.17], "O109": [3.42, -2.05, 0.84], "O209": [-0.3, 0.31, -4.3], "O242": [4.05, 0.32, 1.7], "O196": [1.31, 2.64, -3.6], "O89": [-4.39, 1.21, 1.27], "Hf146": [-1.53, -3.84, 2.4], "O63": [-4.71, -0.42, -1.29], "O91": [4.47, 2.21, -0.66], "O136": [-4.66, -1.58, 1.19], "Hf147": [5.05, 0.45, -0.04], "O78": [-4.08, 2.6, -2.4], "Zn59": [-2.07, -0.06, -5.02], "Hf144": [3.6, 4.11, -0.36], "In34": [0.04, 2.07, -5.35], "O212": [3.46, 3.87, -2.53], "O90": [4.63, 1.71, -3.38], "Hf171": [4.8, -3.01, 1.91], "Ga2": [5.31, 3.44, -2.87], "O195": [5.47, 4.9, -1.34], "O249": [-5.21, 3.98, -4.66]}}}, {"charge": "−1", "formation_energy_eV": {"HSE06": 8.48, "HISS": 9.22, "r²SCAN": 7.74}, "in_HSE06": {"net_spin_moment_mu_B": 0, "atoms": [{"atom": "Ga261", "bonds_angstrom": {"O72": 1.817, "O137": 1.891, "O114": 1.897, "O210": 1.897}, "bond_angles_degrees": [85.1, 97.0, 101.7, 112.4, 120.6, 124.7], "iao_charge": 1.1}, {"atom": "Ga2", "bonds_angstrom": {"O78": 1.875, "O212": 1.922, "O90": 1.929, "O249": 1.934, "O195": 2.122}, "iao_charge": 1.08, "iao_charge_in_the_clean_stack": 1.06}, {"atom": "O91", "bonds_angstrom": {"Hf147": 2.024, "Hf144": 2.114, "In23": 2.226}, "bond_angles_degrees": [91.0, 102.1, 153.8], "iao_charge": -0.8, "iao_charge_in_the_clean_stack": -0.76}, {"atom": "Zn51", "bonds_angstrom": {"O257": 1.863, "O114": 2.024, "O113": 2.031, "O196": 2.059}, "bond_angles_degrees": [87.3, 88.9, 97.4, 97.6, 114.5, 147.5], "iao_charge": 1.54, "iao_charge_in_the_clean_stack": 1.54}, {"atom": "O209", "bonds_angstrom": {"Ga33": 1.77, "Zn59": 1.943, "In34": 2.081}, "bond_angles_degrees": [97.6, 127.1, 135.3], "iao_charge": -0.97, "iao_charge_in_the_clean_stack": -1.03}, {"atom": "O109", "bonds_angstrom": {"Zn60": 1.99, "Hf171": 1.995, "Hf170": 2.12}, "bond_angles_degrees": [95.7, 116.4, 147.6], "iao_charge": -0.91, "iao_charge_in_the_clean_stack": -0.94}, {"atom": "Hf147", "bonds_angstrom": {"O63": 1.974, "O91": 2.024, "O242": 2.041, "O89": 2.161, "O259": 2.174, "O136": 2.331}, "iao_charge": 1.55, "iao_charge_in_the_clean_stack": 1.51}], "new_bonds_angstrom": {"Zn51–O113": 2.03, "Zn60–O213": 1.97, "O72–Ga261": 1.82, "O89–Hf174": 2.56, "O114–Ga261": 1.9, "O136–Hf147": 2.33, "O137–Ga261": 1.89, "O210–Ga261": 1.9}, "broken_bonds_angstrom": {"Ga2–O91": 2.71, "Zn51–O209": 3.45, "O109–Hf147": 3.11}, "largest_move_of_a_host_atom_angstrom": {"within 5 Å": 1.22, "beyond": 0.76}, "included_correction_for_periodic_images_eV": 0.06, "near_atoms_angstrom": {"Ga261": [-0.04, 0.01, 0.01], "O72": [0.83, -1.46, 0.63], "O114": [0.69, 0.65, -1.62], "O137": [1.11, 0.97, 1.17], "O210": [-1.75, 0.48, 0.69], "O213": [0.79, -1.97, -2.11], "Hf170": [2.19, -0.66, 1.93], "O257": [-1.4, 2.59, -0.99], "Zn60": [2.29, -1.96, -0.82], "Zn51": [0.26, 2.61, -1.83], "Ga33": [0.79, -0.49, -3.13], "O229": [-2.31, -2.14, 1.23], "Hf174": [-2.2, 2.47, 0.99], "O113": [1.83, 2.99, -0.59], "Hf178": [1.32, 2.87, 1.63], "O259": [3.48, -0.26, -1.3], "Hf173": [-3.13, -0.5, 1.96], "In23": [2.9, 1.62, -2.1], "O109": [3.35, -2.08, 0.86], "O209": [-0.29, 0.28, -4.31], "O242": [3.99, 0.34, 1.71], "O196": [1.32, 2.61, -3.6], "O89": [-4.4, 1.22, 1.31], "O63": [-4.58, -0.42, -1.25], "O91": [4.48, 2.16, -0.63], "Hf147": [5.11, 0.34, 0.01], "O136": [-4.9, -1.42, 1.16], "O78": [-4.05, 2.59, -2.47], "Zn59": [-2.05, -0.12, -5.03], "Hf144": [3.62, 4.07, -0.35], "In34": [0.05, 2.05, -5.34], "O212": [3.48, 3.83, -2.52], "Hf171": [4.79, -3.0, 1.88], "O90": [4.63, 1.68, -3.37], "Ga2": [5.32, 3.41, -2.87], "O195": [5.48, 4.87, -1.34], "O249": [-5.2, 3.94, -4.67]}}, "higher_forms_without_the_electronic_search": {"HSE06": [{"eV_higher": 0.07, "net_spin_moment_mu_B": 0, "new_bonds_angstrom": {"Zn60–O213": 2.01, "O72–Ga261": 1.82, "O89–Hf174": 2.66, "O114–Ga261": 1.91, "O136–Hf147": 2.39, "O137–Ga261": 1.87, "O210–Ga261": 1.89}, "broken_bonds_angstrom": {"O109–Hf147": 3.15}}], "r²SCAN": [{"eV_higher": 0.05, "net_spin_moment_mu_B": 0, "new_bonds_angstrom": {"Zn60–O213": 2.01, "O72–Ga261": 1.82, "O89–Hf174": 2.64, "O114–Ga261": 1.91, "O136–Hf147": 2.41, "O137–Ga261": 1.88, "O210–Ga261": 1.89}, "broken_bonds_angstrom": {"O109–Hf147": 3.16}}, {"eV_higher": 0.19, "net_spin_moment_mu_B": 0, "new_bonds_angstrom": {"Zn60–O213": 1.99, "O72–Ga261": 1.8, "O136–Hf147": 2.77, "O137–Ga261": 1.94, "O210–Ga261": 1.86, "O229–Ga261": 1.91}, "broken_bonds_angstrom": {"O109–Hf147": 3.11}}, {"eV_higher": 0.22, "net_spin_moment_mu_B": 0, "new_bonds_angstrom": {"Zn60–O213": 1.96, "O72–Ga261": 1.87, "O137–Ga261": 1.88, "Hf178–O242": 2.47, "O210–Ga261": 1.92, "O229–Ga261": 1.84}, "broken_bonds_angstrom": {"Zn60–O109": 2.81}}, {"eV_higher": 0.32, "net_spin_moment_mu_B": 0, "new_bonds_angstrom": {"Zn55–O229": 2.26, "Zn60–O213": 1.98, "O72–Ga261": 1.81, "O114–Ga261": 1.9, "O136–Hf147": 2.38, "O137–Hf174": 2.19, "O137–Ga261": 1.84, "O210–Ga261": 1.93}, "broken_bonds_angstrom": {"O109–Hf147": 3.25, "O137–Hf170": 3.05}}, {"eV_higher": 0.49, "net_spin_moment_mu_B": 0, "new_bonds_angstrom": {"O72–Ga261": 1.82, "O89–Hf174": 2.43, "O210–Ga261": 1.98, "O213–Ga261": 1.98, "O229–Ga261": 1.91}, "broken_bonds_angstrom": {"In23–O196": 2.71, "O109–Hf147": 3.17}}]}}], "to_add_to_HSE06's_formation_energies_eV": {"with Hf from amorphous HfO₂ that is in equilibrium with the element O": -10.39}, "charges_tried_and_not_held": {"HSE06": {"+1": "a hole lay in the stack's own filled states, wholly or in part"}, "r²SCAN": {"+1": "a hole lay in the stack's own filled states, wholly or in part", "0": "a hole lay in the stack's own filled states, wholly or in part"}}, "agreement_of_the_functionals": {"formation_energies_of_one_sign": "2 of 2"}, "run_times": ["r²SCAN relaxation in our DFT code, 17 runs (260 atoms): 176 to 1,076 s each on 16 vCPUs (AMD EPYC, AMD EPYC 9755, AMD EPYC 9R45, Intel Xeon, Intel Xeon 6975P-C).", "search of the defect's forms with the learned potential PET-MAD, 2 runs (260 atoms): 586 to 729 s each on 16 vCPUs (AMD EPYC).", "r²SCAN single point with a search for lower states in our DFT code, 2 runs (260 atoms): 201 to 252 s each on 32 vCPUs (AMD EPYC).", "r²SCAN rough single points on the proposed forms in our DFT code, 7 runs (260 atoms): 45 to 609 s each on 16 vCPUs (AMD EPYC, Intel Xeon, Intel Xeon 6975P-C, Intel Xeon Platinum 8375C).", "relaxations with a learned potential, and not DFT, 2 runs (260 atoms): 9 to 15 s each on one shared H100.", "HSE06 relaxation in our DFT code, 6 runs (260 atoms): 366 to 4,867 s each on 32 vCPUs (AMD EPYC, AMD EPYC 9755, Intel Xeon).", "HSE06 single point with a search for lower states in our DFT code, 4 runs (260 atoms): 1,134 to 2,452 s each on 32 vCPUs (AMD EPYC, AMD EPYC 9755).", "HISS single point with a search for lower states in our DFT code, 3 runs (260 atoms): 1,716 to 1,857 s each on 32 vCPUs (AMD EPYC, Intel Xeon).", "TASK single point with a search for lower states in our DFT code, 3 runs (260 atoms): 219 to 407 s each on 32 vCPUs (AMD EPYC, Intel Xeon).", "HSE06 relaxation in our DFT code (520 atoms): 54 s on one H200.", "HSE06 relaxation in our DFT code, 2 runs (520 atoms): 73 to 223 s each on one H100."]}